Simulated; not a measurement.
{"formula": "Na2HgIn2Br6", "space_group": "C2/m", "property": "spin–orbit splittings at the band edges", "method": {"name": "r²SCAN with spin–orbit coupling", "program": "dft", "known_error": "In our tests on 11 semiconductors with no atom heavier than tellurium, r²SCAN's split-off energies were typically 5% under the measured ones (in Carrier and Wei, arXiv:cond-mat/0403409), while its gaps are usually too narrow, and its spin splittings have had only one test against measurement (Sakano et al., arXiv:1205.3005)."}, "notes": ["The bands, and so the gap, were made self-consistent with spin–orbit coupling, with no atom moved.", "The crystal has an inversion, which with time reversal keeps every level twofold, so no band's spins are split.", "Coordinates of k are in the reciprocal axes of the conventional cell.", "The remaining notes are on the crystal's structure and ground state.", "The gap of a halide in r²SCAN+rVV10 is typically 25 to 35% too narrow, by our tests."], "values": {"r²SCAN_gap_without_the_coupling_eV": 2.3, "r²SCAN_gap_with_the_coupling_eV": 2.3, "valence_top_at": "zone-boundary point k = (0, 0, 0.5)", "conduction_bottom_at": "zone-boundary point k = (0, 0, 0.5)", "valence_spin_splitting_meV": 0, "valence_spin_splitting_coefficient_α_eV_Å": 0, "conduction_spin_splitting_meV": 0, "conduction_spin_splitting_coefficient_α_eV_Å": 0}, "structure": {"cell": {"a": 7.403, "b": 11.319, "c": 8.69, "beta": 94.34}, "sites": [["Na", "4g", 0, 0.2879, 0], ["Hg", "2c", 0, 0, 0.5], ["In", "4i", 0.4431, 0, 0.3452], ["Br", "4i", 0.3054, 0, 0.8489], ["Br", "8j", 0.2376, 0.3153, 0.7536]], "relaxed_in": "r²SCAN+rVV10", "starting_structure": "a calculated one from the Alexandria database"}, "ground_state": {"method": "r²SCAN+rVV10", "program": "dft", "energy_above_hull_meV_per_atom": 79, "magnetic_order": "none"}, "notes_on_the_results": {"notes": ["Without the coupling, neither edge is a threefold level that lies clear of the other bands, so no split-off energy is given."]}, "run_times": {"this_property": ["r²SCAN single point, 2 runs (11 atoms): 10 s (24 k-points) and 28 s (120 k-points) on 4 vCPUs (Intel Xeon).", "r²SCAN single point with band energies (11 atoms, 24 k-points, bands at 76 k-points): 11 s on 16 vCPUs (Intel Xeon).", "r²SCAN single point with band energies, 2 runs (11 atoms, 24 k-points): 15 s (bands at 20 k-points) and 17 s (bands at 17 k-points) on 4 vCPUs (Intel Xeon).", "r²SCAN+SOC single point with band energies (11 atoms, 24 k-points, with a search for the band edges over many further k-points): 34 s on 16 vCPUs (Intel Xeon).", "Together these used 17 vCPU-minutes."]}}